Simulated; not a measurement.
{"pair": "C–Fe", "atomic_numbers": [6, 26], "series": ["Short-range repulsion between C and another atom", "Short-range repulsion between Fe and another atom"], "about": "The energy of two neutral atoms as they're pushed together, over that of the separate atoms in the same method. It sets how an ion scatters and slows in plasma etching, sputtering and implantation. Each value is that of the lowest electronic state found with the nuclei at rest. A real collision can be too fast to stay in that state, and can eject electrons, and in a solid the neighbours change the last few eV.", "method": "All-electron calculations in PySCF, spin-unrestricted, with scalar relativity (spin-free X2C), Gaussian nuclei, density fitting and no spin–orbit coupling. The basis is Dyall's uncontracted all-electron triple-zeta one, to which we added even-tempered diffuse functions, and d and f functions in its gaps. It has no counterpoise correction. Of the functionals, r²SCAN is the main one, and only ωB97M-V has a term for dispersion.", "search": "At each distance r²SCAN searched the spins and the numbers of filled σ, π, δ and φ orbitals, in the like double-zeta basis, with real orbitals and the symmetry C2v. It moved one electron at a time, tried the neighbouring distances' configurations and orbitals, and tried opposite spins on the two atoms. The other methods ranked up to twelve of its configurations within 2 eV of its lowest, in that basis. Its own lowest few and each of theirs were then run in the triple-zeta basis, where each method gives its lowest. They all start from r²SCAN's orbitals, so they can miss a state that it puts higher or lacks, as where Hartree–Fock would part the two spins further, or slide into another of the same symmetry. No solution's stability was tested, so one may be a saddle point, and too high. For each free atom, up to eight within 2 eV were run in every method. A d-block atom was also run from every high-spin filling of its s and d orbitals, and of their hybrids. Under about 100 eV, Hartree–Fock then made a like search of its own for the pair, and gives the lower of its two results. MP2 and CCSD(T) weren't run on that search's states.", "correlated_methods": "CCSD(T) is unrestricted MP2 in the triple-zeta basis, plus the difference between CCSD(T) and MP2 in the double-zeta one, without its highest empty orbitals. For the pair it's the lowest over the configurations that are lowest in r²SCAN, ωB97M-V or MP2. A run with an amplitude over 0.6 has broken down, and isn't counted, for the pair or for an atom. CCSD(T) also needs the same Hartree–Fock determinant in both bases. So under 100 eV it isn't given where a jump in the difference between their MP2 correlation energies suggests otherwise, as at about 0.2% of points. MP2 and CCSD(T) correlate all 32 electrons.", "formulas": "ZBL, Kr–C and Molière aren't calculations of this pair. They're the general screened Coulomb formulas that simulators of sputtering and implantation use, with the last two on Firsov's screening length, as in SDTrimSP's manual (Mutzke et al., report IPP 2019-02).", "numerical_checks": "A sample of 89 pairs was searched again, about twice as widely. Atoms with open d shells are the hardest to search, and there is one such atom in 39 of those pairs, and two in 14. Of the sample's 1845 distances, the second search was over 0.05 eV lower at 5 (at worst by 0.08 eV, for Mg–La at 2.2 Å, or 4% of its energy of 2.11 eV), and the first at 4 (at worst by 0.12 eV, for Br–Zr at 2 Å, or 7.1% of its energy of -1.67 eV). At 24 test geometries of 12 pairs, a much finer grid, exact integrals on the same density, and dropping fewer nearly dependent functions each moved r²SCAN's repulsion by at most 0.004 eV, and at most 0.7%.", "lab_check": "This sort of pair hasn't been checked against measurements, which we have only for pairs of noble gases. Pairs of noble gases missed our check against 26 curves of 14 pairs, which were fitted to the scattering of fast beams between 1954 and 1974, and mostly come from one review (Leonas, Sov. Phys. Usp. 15, 266 (1973)). At the middles of those curves, from 0.4 to 78 eV, r²SCAN's closest approach is off by a mean 5.4% (the mark was 5%, the signed mean is +3.7% and the worst 13%), CCSD(T)'s by 5.4% and the ZBL formula's by 9.7%. In its changes between pairs, of a mean 0.61 Å, r²SCAN is off by 21% (the mark was a third), with the right sign in 219 of the 222 over 0.1 Å.", "doubts": ["Some of these results are doubtful; see the notes after them."], "free_atoms_in_r²SCAN": {"C": {"spin": 2, "highest_filled_level_eV": -6.57}, "Fe": {"spin": 4, "highest_filled_level_eV": -4.53}}, "energies_eV": [{"distance_Å": 0.1, "r²SCAN": 11116.3, "LDA": 11108.7, "PBE0": 11115.8, "ωB97M-V": 11118.2, "Hartree–Fock": 11123.0, "MP2": 11115.9, "CCSD(T)": 11117.7, "ZBL": 11016.8, "Kr–C": 11280.6, "Molière": 10772.3}, {"distance_Å": 0.125, "r²SCAN": 7751.5, "LDA": 7743.3, "PBE0": 7751.0, "ωB97M-V": 7753.4, "Hartree–Fock": 7758.6, "MP2": 7751.9, "CCSD(T)": 7753.6, "ZBL": 7657.3, "Kr–C": 7848.6, "Molière": 7509.4}, {"distance_Å": 0.15, "r²SCAN": 5651.8, "LDA": 5643.8, "PBE0": 5651.4, "ωB97M-V": 5653.8, "Hartree–Fock": 5658.7, "MP2": 5652.5, "CCSD(T)": 5654.0, "ZBL": 5586.4, "Kr–C": 5740.9, "Molière": 5500.7}, {"distance_Å": 0.2, "r²SCAN": 3239.6, "LDA": 3232.5, "PBE0": 3239.2, "ωB97M-V": 3240.7, "Hartree–Fock": 3244.6, "MP2": 3239.2, "CCSD(T)": 3240.3, "ZBL": 3265.0, "Kr–C": 3389.4, "Molière": 3262.0}, {"distance_Å": 0.25, "r²SCAN": 1993.1, "LDA": 1987.0, "PBE0": 1992.8, "ωB97M-V": 1994.0, "Hartree–Fock": 1997.1, "MP2": 1992.1, "CCSD(T)": 1993.2, "ZBL": 2069.5, "Kr–C": 2179.7, "Molière": 2119.0}, {"distance_Å": 0.3, "r²SCAN": 1303.1, "LDA": 1297.5, "PBE0": 1302.9, "ωB97M-V": 1304.1, "Hartree–Fock": 1306.8, "MP2": 1302.0, "CCSD(T)": 1303.1, "ZBL": 1384.6, "Kr–C": 1481.8, "Molière": 1465.4}, {"distance_Å": 0.35, "r²SCAN": 897.8, "LDA": 892.4, "PBE0": 897.5, "ωB97M-V": 898.8, "Hartree–Fock": 901.5, "MP2": 896.8, "CCSD(T)": 897.9, "ZBL": 963.8, "Kr–C": 1047.3, "Molière": 1060.4}, {"distance_Å": 0.4, "r²SCAN": 642.5, "LDA": 637.3, "PBE0": 642.3, "ωB97M-V": 643.5, "Hartree–Fock": 646.6, "MP2": 641.9, "CCSD(T)": 643.0, "ZBL": 691.9, "Kr–C": 762.1, "Molière": 793.5}, {"distance_Å": 0.45, "r²SCAN": 467.5, "LDA": 462.7, "PBE0": 467.5, "ωB97M-V": 468.6, "Hartree–Fock": 472.2, "MP2": 467.3, "CCSD(T)": 468.5, "ZBL": 509.2, "Kr–C": 567.3, "Molière": 609.0}, {"distance_Å": 0.5, "r²SCAN": 340.3, "LDA": 335.7, "PBE0": 340.3, "ωB97M-V": 341.3, "Hartree–Fock": 345.4, "MP2": 340.2, "CCSD(T)": 341.4, "ZBL": 382.6, "Kr–C": 430.2, "Molière": 476.6}, {"distance_Å": 0.6, "r²SCAN": 179.2, "LDA": 174.9, "PBE0": 179.3, "ωB97M-V": 180.1, "Hartree–Fock": 185.4, "MP2": 178.6, "CCSD(T)": 180.6, "ZBL": 226.9, "Kr–C": 258.7, "Molière": 304.3}, {"distance_Å": 0.7, "r²SCAN": 93.98, "LDA": 90.02, "PBE0": 94.18, "ωB97M-V": 94.55, "Hartree–Fock": 100.6, "MP2": 91.99, "CCSD(T)": 95.09, "ZBL": 141.6, "Kr–C": 163.0, "Molière": 201.9}, {"distance_Å": 0.8, "r²SCAN": 49.33, "LDA": 45.79, "PBE0": 49.52, "ωB97M-V": 49.69, "Hartree–Fock": 54.96, "MP2": 47.09, "CCSD(T)": 50.22, "ZBL": 91.85, "Kr–C": 106.6, "Molière": 137.5}, {"distance_Å": 0.9, "r²SCAN": 25.45, "LDA": 22.44, "PBE0": 25.71, "ωB97M-V": 26.01, "Hartree–Fock": 31.21, "MP2": 23.34, "CCSD(T)": 26.53, "ZBL": 61.33, "Kr–C": 71.73, "Molière": 95.29}, {"distance_Å": 1.0, "r²SCAN": 12.12, "LDA": 9.673, "PBE0": 12.51, "ωB97M-V": 12.78, "Hartree–Fock": 18.46, "MP2": 10.33, "CCSD(T)": 13.24, "ZBL": 41.93, "Kr–C": 49.43, "Molière": 66.96}, {"distance_Å": 1.1, "r²SCAN": 4.455, "LDA": 2.143, "PBE0": 4.983, "ωB97M-V": 5.243, "Hartree–Fock": 11.45, "MP2": 2.863, "CCSD(T)": 5.614, "ZBL": 29.22, "Kr–C": 34.71, "Molière": 47.56}, {"distance_Å": 1.2, "r²SCAN": -0.014, "LDA": -2.278, "PBE0": 0.667, "ωB97M-V": 0.946, "Hartree–Fock": 7.424, "MP2": -1.482, "CCSD(T)": 1.204, "ZBL": 20.7, "Kr–C": 24.75, "Molière": 34.07}, {"distance_Å": 1.3, "r²SCAN": -2.51, "LDA": -4.736, "PBE0": -1.69, "ωB97M-V": -1.369, "Hartree–Fock": 4.869, "MP2": -4.44, "CCSD(T)": -1.394, "ZBL": 14.88, "Kr–C": 17.87, "Molière": 24.57}, {"distance_Å": 1.4, "r²SCAN": -3.748, "LDA": -5.93, "PBE0": -2.826, "ωB97M-V": -2.441, "Hartree–Fock": 2.832, "MP2": -7.746, "CCSD(T)": -2.696, "ZBL": 10.83, "Kr–C": 13.03, "Molière": 17.83}], "closest_approach": {"about": "The turning point of a head-on collision with that energy in the centre-of-mass frame, by interpolating each method's energies.", "values": [{"energy_eV": 1, "distance_Å": {"r²SCAN": 1.172, "LDA": 1.121, "PBE0": 1.19, "ωB97M-V": 1.198, "MP2": 1.137, "CCSD(T)": 1.206, "ZBL": 2.287, "Kr–C": 2.293, "Molière": 2.358}, "formulas'_errors_in_%_of_r²SCAN's_distance": {"ZBL": 95.2, "Kr–C": 95.7, "Molière": 101.2}, "of_the_methods_but_Hartree–Fock": {"spread_in_%_of_r²SCAN's_distance": 7.3, "against_ZBL": "all stop the atoms closer together"}}, {"energy_eV": 3, "distance_Å": {"r²SCAN": 1.127, "LDA": 1.085, "PBE0": 1.139, "ωB97M-V": 1.145, "Hartree–Fock": 1.39, "MP2": 1.098, "CCSD(T)": 1.153, "ZBL": 1.846, "Kr–C": 1.897, "Molière": 1.982}, "formulas'_errors_in_%_of_r²SCAN's_distance": {"ZBL": 63.8, "Kr–C": 68.3, "Molière": 75.9}, "of_the_methods_but_Hartree–Fock": {"spread_in_%_of_r²SCAN's_distance": 6.0, "against_ZBL": "all stop the atoms closer together"}}, {"energy_eV": 10, "distance_Å": {"r²SCAN": 1.023, "LDA": 0.997, "PBE0": 1.028, "ωB97M-V": 1.031, "Hartree–Fock": 1.13, "MP2": 1.003, "CCSD(T)": 1.036, "ZBL": 1.426, "Kr–C": 1.486, "Molière": 1.585}, "formulas'_errors_in_%_of_r²SCAN's_distance": {"ZBL": 39.4, "Kr–C": 45.3, "Molière": 54.9}, "of_the_methods_but_Hartree–Fock": {"spread_in_%_of_r²SCAN's_distance": 3.9, "against_ZBL": "all stop the atoms closer together"}}, {"energy_eV": 30, "distance_Å": {"r²SCAN": 0.876, "LDA": 0.86, "PBE0": 0.877, "ωB97M-V": 0.878, "Hartree–Fock": 0.907, "MP2": 0.865, "CCSD(T)": 0.881, "ZBL": 1.093, "Kr–C": 1.143, "Molière": 1.239}, "formulas'_errors_in_%_of_r²SCAN's_distance": {"ZBL": 24.8, "Kr–C": 30.5, "Molière": 41.4}, "of_the_methods_but_Hartree–Fock": {"spread_in_%_of_r²SCAN's_distance": 2.4, "against_ZBL": "all stop the atoms closer together"}}, {"energy_eV": 100, "distance_Å": {"r²SCAN": 0.69, "LDA": 0.684, "PBE0": 0.691, "ωB97M-V": 0.691, "Hartree–Fock": 0.701, "MP2": 0.687, "CCSD(T)": 0.692, "ZBL": 0.78, "Kr–C": 0.816, "Molière": 0.887}, "formulas'_errors_in_%_of_r²SCAN's_distance": {"ZBL": 13.0, "Kr–C": 18.2, "Molière": 28.4}, "of_the_methods_but_Hartree–Fock": {"spread_in_%_of_r²SCAN's_distance": 1.1, "against_ZBL": "all stop the atoms closer together"}}, {"energy_eV": 300, "distance_Å": {"r²SCAN": 0.52, "LDA": 0.517, "PBE0": 0.52, "ωB97M-V": 0.52, "Hartree–Fock": 0.522, "MP2": 0.52, "CCSD(T)": 0.52, "ZBL": 0.545, "Kr–C": 0.57, "Molière": 0.603}, "formulas'_errors_in_%_of_r²SCAN's_distance": {"ZBL": 4.9, "Kr–C": 9.7, "Molière": 16.1}, "of_the_methods_but_Hartree–Fock": {"spread_in_%_of_r²SCAN's_distance": 0.6, "against_ZBL": "all stop the atoms closer together"}}, {"energy_eV": 1000, "distance_Å": {"r²SCAN": 0.3349, "LDA": 0.3342, "PBE0": 0.3349, "ωB97M-V": 0.3351, "Hartree–Fock": 0.3354, "MP2": 0.3348, "CCSD(T)": 0.3349, "ZBL": 0.3447, "Kr–C": 0.357, "Molière": 0.3597}, "formulas'_errors_in_%_of_r²SCAN's_distance": {"ZBL": 2.9, "Kr–C": 6.6, "Molière": 7.4}, "of_the_methods_but_Hartree–Fock": {"spread_in_%_of_r²SCAN's_distance": 0.3, "against_ZBL": "all stop the atoms closer together"}}, {"energy_eV": 3000, "distance_Å": {"r²SCAN": 0.2075, "LDA": 0.2073, "PBE0": 0.2075, "ωB97M-V": 0.2076, "Hartree–Fock": 0.2077, "MP2": 0.2075, "CCSD(T)": 0.2075, "ZBL": 0.2088, "Kr–C": 0.2131, "Molière": 0.209}, "formulas'_errors_in_%_of_r²SCAN's_distance": {"ZBL": 0.6, "Kr–C": 2.7, "Molière": 0.7}, "of_the_methods_but_Hartree–Fock": {"spread_in_%_of_r²SCAN's_distance": 0.1, "against_ZBL": "all stop the atoms closer together"}}]}, "momentum_transfer_cross_section": {"about": "The classical scattering integral of 1 − cos θ over the impact area, at that energy in the centre-of-mass frame, by our own quadrature. A calculated curve counts only where it's positive, so the pair's attraction is left out. The nuclear stopping is the energy that the moving atom loses to one at rest, integrated over the impact area, and so is that area times half its loss in a head-on collision. It's for the elements' mean masses, and leaves out electronic stopping.", "values": [{"energy_eV": 100, "area_Å²": {"r²SCAN": 1.77, "LDA": 1.73, "PBE0": 1.77, "ωB97M-V": 1.77, "MP2": 1.74, "CCSD(T)": 1.78, "ZBL": 2.38, "Kr–C": 2.61, "Molière": 3.1}, "formulas'_errors_in_%_of_r²SCAN's_area": {"ZBL": 34.8, "Kr–C": 47.8, "Molière": 75.4}, "nuclear_stopping": {"C on Fe": {"energy_in_the_laboratory_eV": 122, "eV_Å²": {"r²SCAN": 62.6, "ZBL": 84.3}}, "Fe on C": {"energy_in_the_laboratory_eV": 565, "eV_Å²": {"r²SCAN": 291.0, "ZBL": 392.0}}}}, {"energy_eV": 300, "area_Å²": {"r²SCAN": 1.05, "LDA": 1.04, "PBE0": 1.05, "ωB97M-V": 1.06, "MP2": 1.05, "CCSD(T)": 1.06, "ZBL": 1.22, "Kr–C": 1.33, "Molière": 1.54}, "formulas'_errors_in_%_of_r²SCAN's_area": {"ZBL": 15.5, "Kr–C": 26.5, "Molière": 46.4}, "nuclear_stopping": {"C on Fe": {"energy_in_the_laboratory_eV": 365, "eV_Å²": {"r²SCAN": 112.0, "ZBL": 129.0}}, "Fe on C": {"energy_in_the_laboratory_eV": 1695, "eV_Å²": {"r²SCAN": 520.0, "ZBL": 601.0}}}}, {"energy_eV": 1000, "area_Å²": {"r²SCAN": 0.49, "LDA": 0.487, "PBE0": 0.49, "ωB97M-V": 0.491, "MP2": 0.49, "CCSD(T)": 0.49, "ZBL": 0.518, "Kr–C": 0.562, "Molière": 0.599}, "formulas'_errors_in_%_of_r²SCAN's_area": {"ZBL": 5.7, "Kr–C": 14.6, "Molière": 22.1}, "nuclear_stopping": {"C on Fe": {"energy_in_the_laboratory_eV": 1215, "eV_Å²": {"r²SCAN": 174.0, "ZBL": 183.0}}, "Fe on C": {"energy_in_the_laboratory_eV": 5649, "eV_Å²": {"r²SCAN": 807.0, "ZBL": 853.0}}}}, {"energy_eV": 3000, "area_Å²": {"r²SCAN": 0.201, "LDA": 0.2, "PBE0": 0.201, "ωB97M-V": 0.201, "MP2": 0.201, "CCSD(T)": 0.201, "ZBL": 0.207, "Kr–C": 0.219, "Molière": 0.217}, "formulas'_errors_in_%_of_r²SCAN's_area": {"ZBL": 3.3, "Kr–C": 9.4, "Molière": 8.4}, "nuclear_stopping": {"C on Fe": {"energy_in_the_laboratory_eV": 3645, "eV_Å²": {"r²SCAN": 213.0, "ZBL": 220.0}}, "Fe on C": {"energy_in_the_laboratory_eV": 16948, "eV_Å²": {"r²SCAN": 990.0, "ZBL": 1020.0}}}}]}, "electronic_states": {"about": "In r²SCAN. The screening is the energy as a share of the bare nuclei's repulsion. The spin is the excess of electrons with one spin over those with the other, or 2S. Where S² is well over S(S + 1), the determinant mixes several spin states, and its spin needn't be the true ground state's. Other methods' spins are given where their lowest configuration's differs. A dipole is positive if the second atom's end is. The next configuration's energy is over the lowest's, and is given only where one that was run lies within 1 eV. It has to differ in its numbers of σ, π, δ or φ electrons, or of doubly filled orbitals.", "values": [{"distance_Å": 0.1, "screening": 0.495, "electrons": "15 σ, 13 π, 4 δ", "spin": 2, "S²": 2.0, "highest_filled_level_eV": -4.01, "dipole_D": -0.52, "spin_in_other_methods": {"ωB97M-V": 0, "CCSD(T)": 0}, "next_configuration_eV": 0.42, "starts_tried": 10}, {"distance_Å": 0.125, "screening": 0.431, "electrons": "15 σ, 13 π, 4 δ", "spin": 2, "S²": 2.0, "highest_filled_level_eV": -3.96, "dipole_D": -0.53, "next_configuration_eV": 0.48, "starts_tried": 11}, {"distance_Å": 0.15, "screening": 0.377, "electrons": "15 σ, 13 π, 4 δ", "spin": 2, "S²": 2.0, "highest_filled_level_eV": -3.9, "dipole_D": -0.42, "next_configuration_eV": 0.41, "starts_tried": 11}, {"distance_Å": 0.2, "screening": 0.288, "electrons": "15 σ, 13 π, 4 δ", "spin": 2, "S²": 2.0, "highest_filled_level_eV": -3.67, "dipole_D": -0.18, "spin_in_other_methods": {"LDA": 0, "PBE0": 0, "ωB97M-V": 0, "MP2": 0, "CCSD(T)": 0}, "next_configuration_eV": 0.07, "starts_tried": 12}, {"distance_Å": 0.25, "screening": 0.222, "electrons": "16 σ, 12 π, 4 δ", "spin": 0, "S²": 0.0, "highest_filled_level_eV": -3.8, "dipole_D": -3.04, "spin_in_other_methods": {"Hartree–Fock": 2}, "next_configuration_eV": 0.2, "starts_tried": 11}, {"distance_Å": 0.3, "screening": 0.174, "electrons": "16 σ, 12 π, 4 δ", "spin": 0, "S²": 0.0, "highest_filled_level_eV": -3.83, "dipole_D": -3.27, "spin_in_other_methods": {"Hartree–Fock": 2}, "next_configuration_eV": 0.23, "starts_tried": 11}, {"distance_Å": 0.35, "screening": 0.14, "electrons": "16 σ, 12 π, 4 δ", "spin": 0, "S²": 0.0, "highest_filled_level_eV": -3.82, "dipole_D": -3.61, "spin_in_other_methods": {"Hartree–Fock": 2}, "next_configuration_eV": 0.14, "starts_tried": 11}, {"distance_Å": 0.4, "screening": 0.114, "electrons": "16 σ, 12 π, 4 δ", "spin": 0, "S²": 0.0, "highest_filled_level_eV": -3.77, "dipole_D": -4.07, "spin_in_other_methods": {"Hartree–Fock": 2}, "next_configuration_eV": 0.03, "starts_tried": 12}, {"distance_Å": 0.45, "screening": 0.0937, "electrons": "15 σ, 13 π, 4 δ", "spin": 2, "S²": 2.0, "highest_filled_level_eV": -3.37, "dipole_D": -1.71, "spin_in_other_methods": {"LDA": 0, "PBE0": 0, "ωB97M-V": 0, "MP2": 0, "CCSD(T)": 0}, "next_configuration_eV": 0.08, "starts_tried": 12}, {"distance_Å": 0.5, "screening": 0.0757, "electrons": "15 σ, 13 π, 4 δ", "spin": 2, "S²": 2.0, "highest_filled_level_eV": -3.39, "dipole_D": -2.03, "spin_in_other_methods": {"LDA": 0, "ωB97M-V": 0, "CCSD(T)": 0}, "next_configuration_eV": 0.17, "starts_tried": 12}, {"distance_Å": 0.6, "screening": 0.0479, "electrons": "16 σ, 12 π, 4 δ", "spin": 0, "S²": 0.76, "highest_filled_level_eV": -3.6, "dipole_D": -1.76, "spin_in_other_methods": {"Hartree–Fock": 2, "MP2": 2}, "next_configuration_eV": 0.66, "starts_tried": 10}, {"distance_Å": 0.7, "screening": 0.0293, "electrons": "16 σ, 12 π, 4 δ", "spin": 0, "S²": 0.19, "highest_filled_level_eV": -3.26, "dipole_D": -0.05, "spin_in_other_methods": {"Hartree–Fock": 2}, "next_configuration_eV": 0.74, "starts_tried": 15}, {"distance_Å": 0.8, "screening": 0.0176, "electrons": "16 σ, 12 π, 4 δ", "spin": 0, "S²": 0.0, "highest_filled_level_eV": -2.06, "dipole_D": 1.61, "spin_in_other_methods": {"Hartree–Fock": 2}, "next_configuration_eV": 0.28, "starts_tried": 15}, {"distance_Å": 0.9, "screening": 0.0102, "electrons": "17 σ, 12 π, 3 δ", "spin": 2, "S²": 2.0, "highest_filled_level_eV": -3.75, "dipole_D": -1.27, "spin_in_other_methods": {"LDA": 0, "ωB97M-V": 0, "MP2": 0}, "next_configuration_eV": 0.28, "starts_tried": 19}, {"distance_Å": 1.0, "screening": 0.0054, "electrons": "17 σ, 12 π, 3 δ", "spin": 2, "S²": 2.0, "highest_filled_level_eV": -4.01, "dipole_D": -0.69, "spin_in_other_methods": {"LDA": 0, "MP2": 0}, "next_configuration_eV": 0.69, "starts_tried": 17}, {"distance_Å": 1.1, "screening": 0.00218, "electrons": "17 σ, 12 π, 3 δ", "spin": 2, "S²": 2.01, "highest_filled_level_eV": -4.29, "dipole_D": -0.03, "spin_in_other_methods": {"MP2": 0}, "starts_tried": 18}, {"distance_Å": 1.2, "screening": -7.25e-06, "electrons": "17 σ, 12 π, 3 δ", "spin": 2, "S²": 2.01, "highest_filled_level_eV": -4.56, "dipole_D": 0.64, "spin_in_other_methods": {"MP2": 0}, "next_configuration_eV": 0.71, "starts_tried": 31}, {"distance_Å": 1.3, "screening": -0.00145, "electrons": "17 σ, 12 π, 3 δ", "spin": 2, "S²": 2.03, "highest_filled_level_eV": -4.78, "dipole_D": 1.25, "starts_tried": 33}, {"distance_Å": 1.4, "screening": -0.00234, "electrons": "17 σ, 12 π, 3 δ", "spin": 2, "S²": 2.08, "highest_filled_level_eV": -4.94, "dipole_D": 1.78, "spin_in_other_methods": {"MP2": 0}, "next_configuration_eV": 0.84, "starts_tried": 35}]}, "convergence_with_the_basis": [{"distance_Å": 0.2, "r²SCAN_eV": {"double_zeta": 3252.2, "triple_zeta": 3239.6, "quadruple_zeta": 3239.0}, "triple_over_quadruple_in_%": 0.0}, {"distance_Å": 0.5, "r²SCAN_eV": {"double_zeta": 345.9, "triple_zeta": 340.3, "quadruple_zeta": 339.8}, "triple_over_quadruple_in_%": 0.1}, {"distance_Å": 0.9, "r²SCAN_eV": {"double_zeta": 26.41, "triple_zeta": 25.45, "quadruple_zeta": 25.38}, "triple_over_quadruple_in_%": 0.2}, {"distance_Å": 1.1, "r²SCAN_eV": {"double_zeta": 4.905, "triple_zeta": 4.455, "quadruple_zeta": 4.407}, "triple_over_quadruple_in_%": 1.1}], "against_VASP": {"about": "How close VASP's PAW files can come. These are other runs than those above: r²SCAN without spin and with Fermi smearing of 0.3 eV, for the pair and its atoms, so that both codes treat spin and occupations alike. The values are free energies. VASP had its PBE-made files, a cubic box of 11 Å and the stated cutoff. Its error is against PySCF with all electrons, and includes those of its frozen cores, its overlapping spheres, its cutoff and its box, and that of PySCF's basis. The box's reached 3.5% in tests with Cs, at 3 eV. VASP's error is given as a percentage only where the all-electron repulsion is over 3 eV. A null is a run that didn't converge or finish, as VASP's may not where its spheres overlap far.", "values": [{"distance_Å": 0.6, "all_electrons_eV": 175.3, "VASP_eV": {"C and Fe at 400 eV": 141.9, "C and Fe_pv at 400 eV": 210.9, "C_h_GW and Fe_sv_GW at 900 eV": 154.9}, "error_in_%": {"C and Fe at 400 eV": -19.1, "C and Fe_pv at 400 eV": 20.3, "C_h_GW and Fe_sv_GW at 900 eV": -11.7}}, {"distance_Å": 0.7, "all_electrons_eV": 89.95, "VASP_eV": {"C and Fe at 400 eV": 82.1, "C and Fe_pv at 400 eV": 113.6, "C_h_GW and Fe_sv_GW at 900 eV": 78.34}, "error_in_%": {"C and Fe at 400 eV": -8.7, "C and Fe_pv at 400 eV": 26.2, "C_h_GW and Fe_sv_GW at 900 eV": -12.9}}, {"distance_Å": 0.8, "all_electrons_eV": 45.08, "VASP_eV": {"C and Fe at 400 eV": 46.26, "C and Fe_pv at 400 eV": 59.21, "C_h_GW and Fe_sv_GW at 900 eV": 40.35}, "error_in_%": {"C and Fe at 400 eV": 2.6, "C and Fe_pv at 400 eV": 31.3, "C_h_GW and Fe_sv_GW at 900 eV": -10.5}}, {"distance_Å": 0.9, "all_electrons_eV": 21.29, "VASP_eV": {"C and Fe at 400 eV": 24.42, "C and Fe_pv at 400 eV": 29.37, "C_h_GW and Fe_sv_GW at 900 eV": 19.89}, "error_in_%": {"C and Fe at 400 eV": 14.7, "C and Fe_pv at 400 eV": 37.9, "C_h_GW and Fe_sv_GW at 900 eV": -6.6}}, {"distance_Å": 1.0, "all_electrons_eV": 8.213, "VASP_eV": {"C and Fe at 400 eV": 11.06, "C and Fe_pv at 400 eV": 12.87, "C_h_GW and Fe_sv_GW at 900 eV": 7.942}, "error_in_%": {"C and Fe at 400 eV": 34.6, "C and Fe_pv at 400 eV": 56.7, "C_h_GW and Fe_sv_GW at 900 eV": -3.3}}, {"distance_Å": 1.1, "all_electrons_eV": 0.729, "VASP_eV": {"C and Fe at 400 eV": 2.809, "C and Fe_pv at 400 eV": 3.41, "C_h_GW and Fe_sv_GW at 900 eV": 0.72}}, {"distance_Å": 1.2, "all_electrons_eV": -3.6, "VASP_eV": {"C and Fe at 400 eV": -2.256, "C and Fe_pv at 400 eV": -2.128, "C_h_GW and Fe_sv_GW at 900 eV": -3.581}}, {"distance_Å": 1.3, "all_electrons_eV": -5.986, "VASP_eV": {"C and Fe at 400 eV": -5.199, "C and Fe_pv at 400 eV": -5.23, "C_h_GW and Fe_sv_GW at 900 eV": -5.972}}, {"distance_Å": 1.4, "all_electrons_eV": -7.124, "VASP_eV": {"C and Fe at 400 eV": -6.697, "C and Fe_pv at 400 eV": -6.755, "C_h_GW and Fe_sv_GW at 900 eV": -7.113}}, {"distance_Å": 1.5, "all_electrons_eV": -7.466, "VASP_eV": {"C and Fe at 400 eV": -7.244, "C and Fe_pv at 400 eV": -7.281, "C_h_GW and Fe_sv_GW at 900 eV": -7.457}}, {"distance_Å": 1.6, "all_electrons_eV": -7.32, "VASP_eV": {"C and Fe at 400 eV": -7.207, "C and Fe_pv at 400 eV": -7.221, "C_h_GW and Fe_sv_GW at 900 eV": -7.312}}, {"distance_Å": 1.8, "all_electrons_eV": -6.321, "VASP_eV": {"C and Fe at 400 eV": -6.29, "C and Fe_pv at 400 eV": -6.285, "C_h_GW and Fe_sv_GW at 900 eV": -6.314}}]}, "notes_on_the_results": {"doubts": ["At 0.9, 1, 1.1, 1.2, 1.3, 1.4 Å MP2 is over 1.5 eV and over 10% from CCSD(T), so its second order isn't enough there."]}, "run_times": ["a free atom's levels in PySCF, in r²SCAN and then Hartree–Fock, to choose its frozen core, 2 runs (1 atoms): 2 to 9 s each on 16 vCPUs (AMD EPYC).", "all-electron runs of a free atom in PySCF: a search of its configurations in r²SCAN, and then LDA, PBE0, ωB97M-V, Hartree–Fock, MP2 and CCSD(T), 2 runs (1 atoms): 6 to 132 s each on 16 vCPUs (AMD EPYC).", "all-electron runs of the pair at each distance in PySCF: a search of its configurations in r²SCAN, and then LDA, PBE0, ωB97M-V, Hartree–Fock, MP2 and CCSD(T) (2 atoms): 3,652 s on 16 vCPUs (AMD EPYC).", "a search of the pair's configurations, in all-electron Hartree–Fock in PySCF (2 atoms): 175 s on 16 vCPUs (AMD EPYC).", "all-electron runs of a free atom in PySCF, from each high-spin filling of its s and d orbitals: r²SCAN, LDA, PBE0, ωB97M-V, Hartree–Fock, MP2 and CCSD(T) (1 atoms): 222 s on 16 vCPUs (Intel Xeon).", "all-electron r²SCAN single points without spin in PySCF, of the pair and its atoms (2 atoms): 72 s on 16 vCPUs (AMD EPYC)."]}